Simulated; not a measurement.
{"series": "Wet etching by H₂SO₅, as an oxidant, with 3 further water molecules: MH₂(OH)–M′H₃", "what_changes": "the elements M and M′", "about": "These values are gathered from the members' own records, and the series may have further members that aren't given here. A pair of members is compared in the methods that have both. The methods disagree on it if two put it in opposite orders, each by more than any stated margin, and it's otherwise too close to tell if one is within that margin. Signs are counted likewise. A percentage is null where the mean size is within the margin. Agreement between methods doesn't show that they're right.", "quantities": [{"quantity": "the free-energy barrier at 25 °C, in kJ/mol, as the largest rise from the separate reactants, their complex or an intermediate", "methods_and_checks": ["Each cluster is a free molecule, whose name gives the bond that breaks after a dash, or as atoms 1 and 2 of its SMILES, and one step's rate isn't a film's etch rate. The functionals' values are def2-TZVPD single points by PySCF 2.15.1, in SMD water unless another continuum is named, on B3LYP-D4's structures, which a learned potential proposed, and with B3LYP-D4's vibrations. Any CCSD(T) is Psi4 1.11's DLPNO, with MP2's correction to the basis limit and ωB97M-V's solvation. The separate reactants are the cluster alone, and the etchant with its waters, each at 1 mol/L but for water, which is pure. Every method's barrier is along the path whose top is the lowest found by ωB97M-V, though it may start from a minimum beside that path, and every method's highest free energy is on that same path, which needn't be the lowest by the other methods. These calculations missed their check against measurements. ωB97M-V's barriers are 13 kJ/mol (17%) off on average for molecules in water, and order 49 of 53 clearly different pairs rightly, but its differences are about as far off as the measured ones are large. Against films' etch rates it's 27 kJ/mol (30%) off for Si, Ge and their compounds, and 44 (54%) too low for metals' oxides. It orders only 24 of 35 clear pairs of films rightly, and wrongly makes nitride faster than silica in dilute HF, and Ge slower than Si in H₂O₂.", "In our oxidations by peroxides, ωB97M-V is on average 14 kJ/mol (about 12% of the barrier) above CCSD(T) at 100 highest saddles whose O–O is over 1.7 Å, by up to 49, but on average level with it at 292 shorter ones. So a barrier with a long O–O is probably too high, and its choice between two mechanisms with unlike O–O lengths is unreliable.", "The products' complex is the lowest oxidised form that was found, which may lie further steps beyond the last saddle.", "The etchant's parts start together, and the cost of bringing them together from a dilute bath is left out."], "members": [{"member": "SiH₂(OH)–SiH₃", "note": "Oxidation in several steps. Its zero leaves out the coming together of HSO₅⁻ and H₃O⁺ from a dilute bath, whose free energy is +20 kJ/mol by ωB97M-V at 1 mol/L, from three waters round each.", "ωB97M-V": 86.8, "PBE0-D3(BJ)": 71.8, "r²SCAN-D4": 53.4, "LC-ωPBE-D3(BJ)": 103.7, "ωB97M-V in C-PCM": 97.4}, {"member": "SiH₂(OH)–GeH₃", "note": "Oxidation in several steps. Its zero leaves out the coming together of HSO₅⁻ and H₃O⁺ from a dilute bath, whose free energy is +20 kJ/mol by ωB97M-V at 1 mol/L, from three waters round each. Its record lists a doubt.", "ωB97M-V": 91.2, "PBE0-D3(BJ)": 76.9, "r²SCAN-D4": 62.1, "LC-ωPBE-D3(BJ)": 109.2, "ωB97M-V in C-PCM": 101.2}, {"member": "GeH₂(OH)–SiH₃", "note": "Oxidation in several steps. Its zero leaves out the coming together of HSO₅⁻ and H₃O⁺ from a dilute bath, whose free energy is +20 kJ/mol by ωB97M-V at 1 mol/L, from three waters round each.", "ωB97M-V": 82.9, "PBE0-D3(BJ)": 77.0, "r²SCAN-D4": 66.8, "LC-ωPBE-D3(BJ)": 99.3, "ωB97M-V in C-PCM": 82.5}, {"member": "GeH₂(OH)–GeH₃", "note": "Oxidation in several steps. Its zero leaves out the coming together of HSO₅⁻ and H₃O⁺ from a dilute bath, whose free energy is +20 kJ/mol by ωB97M-V at 1 mol/L, from three waters round each. Its record lists a doubt.", "ωB97M-V": 116.3, "PBE0-D3(BJ)": 94.2, "r²SCAN-D4": 59.1, "LC-ωPBE-D3(BJ)": 138.1, "ωB97M-V in C-PCM": 131.2}], "agreement": {"margin": 4.0, "all methods": {"on_each_member's_sign": {"agree": 4, "disagree": 0}, "on_each_pair's_order": {"agree": 1, "disagree": 3, "too_close_to_tell": 2}}, "PBE0-D3(BJ) against ωB97M-V": {"on_each_member's_sign": {"agree": 4, "disagree": 0}, "on_each_pair's_order": {"agree": 4, "disagree": 0, "too_close_to_tell": 2}, "mean_difference": -14.3, "mean_absolute_difference_as_percent_of_the_mean_size": 15.2, "mean_absolute_difference_in_changes_between_members_as_percent_of_their_mean_size": 47.1}, "r²SCAN-D4 against ωB97M-V": {"on_each_member's_sign": {"agree": 4, "disagree": 0}, "on_each_pair's_order": {"agree": 2, "disagree": 2, "too_close_to_tell": 2}, "mean_difference": -34.0, "mean_absolute_difference_as_percent_of_the_mean_size": 36.0, "mean_absolute_difference_in_changes_between_members_as_percent_of_their_mean_size": 122.0}, "LC-ωPBE-D3(BJ) against ωB97M-V": {"on_each_member's_sign": {"agree": 4, "disagree": 0}, "on_each_pair's_order": {"agree": 5, "disagree": 0, "too_close_to_tell": 1}, "mean_difference": 18.3, "mean_absolute_difference_as_percent_of_the_mean_size": 19.4, "mean_absolute_difference_in_changes_between_members_as_percent_of_their_mean_size": 16.5}, "ωB97M-V in C-PCM against ωB97M-V": {"on_each_member's_sign": {"agree": 4, "disagree": 0}, "on_each_pair's_order": {"agree": 4, "disagree": 0, "too_close_to_tell": 2}, "mean_difference": 8.77, "mean_absolute_difference_as_percent_of_the_mean_size": 9.5, "mean_absolute_difference_in_changes_between_members_as_percent_of_their_mean_size": 44.5}}}, {"quantity": "the path's highest free energy above the separate reactants at 25 °C, in kJ/mol", "methods_and_checks": ["Each cluster is a free molecule, whose name gives the bond that breaks after a dash, or as atoms 1 and 2 of its SMILES, and one step's rate isn't a film's etch rate. The functionals' values are def2-TZVPD single points by PySCF 2.15.1, in SMD water unless another continuum is named, on B3LYP-D4's structures, which a learned potential proposed, and with B3LYP-D4's vibrations. Any CCSD(T) is Psi4 1.11's DLPNO, with MP2's correction to the basis limit and ωB97M-V's solvation. The separate reactants are the cluster alone, and the etchant with its waters, each at 1 mol/L but for water, which is pure. Every method's barrier is along the path whose top is the lowest found by ωB97M-V, though it may start from a minimum beside that path, and every method's highest free energy is on that same path, which needn't be the lowest by the other methods. These calculations missed their check against measurements. ωB97M-V's barriers are 13 kJ/mol (17%) off on average for molecules in water, and order 49 of 53 clearly different pairs rightly, but its differences are about as far off as the measured ones are large. Against films' etch rates it's 27 kJ/mol (30%) off for Si, Ge and their compounds, and 44 (54%) too low for metals' oxides. It orders only 24 of 35 clear pairs of films rightly, and wrongly makes nitride faster than silica in dilute HF, and Ge slower than Si in H₂O₂.", "In our oxidations by peroxides, ωB97M-V is on average 14 kJ/mol (about 12% of the barrier) above CCSD(T) at 100 highest saddles whose O–O is over 1.7 Å, by up to 49, but on average level with it at 292 shorter ones. So a barrier with a long O–O is probably too high, and its choice between two mechanisms with unlike O–O lengths is unreliable.", "The products' complex is the lowest oxidised form that was found, which may lie further steps beyond the last saddle.", "The etchant's parts start together, and the cost of bringing them together from a dilute bath is left out."], "members": [{"member": "SiH₂(OH)–SiH₃", "ωB97M-V": 86.8, "PBE0-D3(BJ)": 71.8, "r²SCAN-D4": 53.4, "LC-ωPBE-D3(BJ)": 103.7, "ωB97M-V in C-PCM": 97.4}, {"member": "SiH₂(OH)–GeH₃", "ωB97M-V": 91.2, "PBE0-D3(BJ)": 76.9, "r²SCAN-D4": 62.1, "LC-ωPBE-D3(BJ)": 109.2, "ωB97M-V in C-PCM": 101.2}, {"member": "GeH₂(OH)–SiH₃", "ωB97M-V": 82.9, "PBE0-D3(BJ)": 77.0, "r²SCAN-D4": 66.8, "LC-ωPBE-D3(BJ)": 99.3, "ωB97M-V in C-PCM": 82.5}, {"member": "GeH₂(OH)–GeH₃", "ωB97M-V": 116.3, "PBE0-D3(BJ)": 94.2, "r²SCAN-D4": 59.1, "LC-ωPBE-D3(BJ)": 138.1, "ωB97M-V in C-PCM": 131.2}], "agreement": {"margin": 4.0, "all methods": {"on_each_member's_sign": {"agree": 4, "disagree": 0}, "on_each_pair's_order": {"agree": 1, "disagree": 3, "too_close_to_tell": 2}}, "PBE0-D3(BJ) against ωB97M-V": {"on_each_member's_sign": {"agree": 4, "disagree": 0}, "on_each_pair's_order": {"agree": 4, "disagree": 0, "too_close_to_tell": 2}, "mean_difference": -14.3, "mean_absolute_difference_as_percent_of_the_mean_size": 15.2, "mean_absolute_difference_in_changes_between_members_as_percent_of_their_mean_size": 47.1}, "r²SCAN-D4 against ωB97M-V": {"on_each_member's_sign": {"agree": 4, "disagree": 0}, "on_each_pair's_order": {"agree": 2, "disagree": 2, "too_close_to_tell": 2}, "mean_difference": -34.0, "mean_absolute_difference_as_percent_of_the_mean_size": 36.0, "mean_absolute_difference_in_changes_between_members_as_percent_of_their_mean_size": 122.0}, "LC-ωPBE-D3(BJ) against ωB97M-V": {"on_each_member's_sign": {"agree": 4, "disagree": 0}, "on_each_pair's_order": {"agree": 5, "disagree": 0, "too_close_to_tell": 1}, "mean_difference": 18.3, "mean_absolute_difference_as_percent_of_the_mean_size": 19.4, "mean_absolute_difference_in_changes_between_members_as_percent_of_their_mean_size": 16.5}, "ωB97M-V in C-PCM against ωB97M-V": {"on_each_member's_sign": {"agree": 4, "disagree": 0}, "on_each_pair's_order": {"agree": 4, "disagree": 0, "too_close_to_tell": 2}, "mean_difference": 8.77, "mean_absolute_difference_as_percent_of_the_mean_size": 9.5, "mean_absolute_difference_in_changes_between_members_as_percent_of_their_mean_size": 44.5}}}, {"quantity": "the free energy of the whole reaction with the neutral reagent, between separate molecules with no explicit water at 25 °C, in kJ/mol", "methods_and_checks": ["Each cluster is a free molecule, whose name gives the bond that breaks after a dash, or as atoms 1 and 2 of its SMILES, and one step's rate isn't a film's etch rate. The functionals' values are def2-TZVPD single points by PySCF 2.15.1, in SMD water unless another continuum is named, on B3LYP-D4's structures, which a learned potential proposed, and with B3LYP-D4's vibrations. Any CCSD(T) is Psi4 1.11's DLPNO, with MP2's correction to the basis limit and ωB97M-V's solvation. The separate reactants are the cluster alone, and the etchant with its waters, each at 1 mol/L but for water, which is pure.", "Against eight measured equilibria, ωB97M-V's net reactions are 28 kJ/mol (109%) too favourable for the four in which HF replaces a borate's OH, and 6 (47%) off on average for the rest."], "members": [{"member": "SiH₂(OH)–SiH₃", "ωB97M-V": -559.2, "PBE0-D3(BJ)": -532.5, "r²SCAN-D4": -540.0, "LC-ωPBE-D3(BJ)": -550.5, "CCSD(T)": -566.6, "ωB97M-V in C-PCM": -560.4}, {"member": "SiH₂(OH)–GeH₃", "ωB97M-V": -483.7, "PBE0-D3(BJ)": -461.8, "r²SCAN-D4": -465.8, "LC-ωPBE-D3(BJ)": -479.9, "CCSD(T)": -488.1, "ωB97M-V in C-PCM": -479.9}, {"member": "GeH₂(OH)–SiH₃", "ωB97M-V": -473.0, "PBE0-D3(BJ)": -452.0, "r²SCAN-D4": -456.9, "LC-ωPBE-D3(BJ)": -470.2, "CCSD(T)": -478.9, "ωB97M-V in C-PCM": -470.3}, {"member": "GeH₂(OH)–GeH₃", "ωB97M-V": -392.9, "PBE0-D3(BJ)": -376.2, "r²SCAN-D4": -378.9, "LC-ωPBE-D3(BJ)": -394.7, "CCSD(T)": -397.9, "ωB97M-V in C-PCM": -388.8}], "agreement": {"margin": 4.0, "all methods": {"on_each_member's_sign": {"agree": 4, "disagree": 0}, "on_each_pair's_order": {"agree": 6, "disagree": 0}}, "PBE0-D3(BJ) against ωB97M-V": {"on_each_member's_sign": {"agree": 4, "disagree": 0}, "on_each_pair's_order": {"agree": 6, "disagree": 0}, "mean_difference": 21.6, "mean_absolute_difference_as_percent_of_the_mean_size": 4.5, "mean_absolute_difference_in_changes_between_members_as_percent_of_their_mean_size": 6.1}, "r²SCAN-D4 against ωB97M-V": {"on_each_member's_sign": {"agree": 4, "disagree": 0}, "on_each_pair's_order": {"agree": 6, "disagree": 0}, "mean_difference": 16.8, "mean_absolute_difference_as_percent_of_the_mean_size": 3.5, "mean_absolute_difference_in_changes_between_members_as_percent_of_their_mean_size": 3.4}, "LC-ωPBE-D3(BJ) against ωB97M-V": {"on_each_member's_sign": {"agree": 4, "disagree": 0}, "on_each_pair's_order": {"agree": 6, "disagree": 0}, "mean_difference": 3.38, "mean_absolute_difference_as_percent_of_the_mean_size": 0.9, "mean_absolute_difference_in_changes_between_members_as_percent_of_their_mean_size": 6.4}, "CCSD(T) against ωB97M-V": {"on_each_member's_sign": {"agree": 4, "disagree": 0}, "on_each_pair's_order": {"agree": 6, "disagree": 0}, "mean_difference": -5.67, "mean_absolute_difference_as_percent_of_the_mean_size": 1.2, "mean_absolute_difference_in_changes_between_members_as_percent_of_their_mean_size": 1.9}, "ωB97M-V in C-PCM against ωB97M-V": {"on_each_member's_sign": {"agree": 4, "disagree": 0}, "on_each_pair's_order": {"agree": 6, "disagree": 0}, "mean_difference": 2.35, "mean_absolute_difference_as_percent_of_the_mean_size": 0.6, "mean_absolute_difference_in_changes_between_members_as_percent_of_their_mean_size": 3.3}}}]}